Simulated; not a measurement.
{"material": "KTaO₃/K₀.₅Ag₀.₅Ta₀.₅Nb₀.₅O₃ on NdScO₃(001)", "family": "junctions of perovskite oxides", "design": {"substrate": "NdScO3", "face": "001", "first": "KTaO3", "second": "K0.5Ag0.5Ta0.5Nb0.5O3"}, "junction": "KTaO₃/K₀.₅Ag₀.₅Ta₀.₅Nb₀.₅O₃ on NdScO₃(001)", "structure": "perovskite", "substrate": "NdScO₃", "face": "(001)", "method": {"program": "dft", "version": "0.2.0 for most permittivities and relaxations of superlattices", "settings": "PAW at 520 eV. Each layer is relaxed in r²SCAN as a strained bulk crystal. Its band edges are those of a dielectric-dependent hybrid, which is PBE0 with its share of exact exchange set once to the inverse of the layer's electronic permittivity in r²SCAN. r²SCAN adds the shifts from a finer k-mesh and from spin–orbit coupling. The potentials at the atoms of an r²SCAN superlattice line up the two layers, whose middles are held while the interfaces relax, and the barriers are the mean of its two interfaces'."}, "check_against_measurements": {"summary": "The barrier for holes was compared with five measured junctions (Schafranek et al., 2011; Treske et al., 2015; Baniecki et al., 2017; Kim et al., 2019; Hoffmann et al., 2026), which are too few for a verdict. Two of the five are photoemission values that their authors think 0.3 and 0.4 eV too small, and two more junctions were left out since laboratories disagree. Its mean error was 0.58 eV in a value, more than the measured values' mean size of 0.34 eV, and 0.43 eV in a change between two junctions, which beats predicting no change (0.73 eV) only through one of the five. Two barriers calculated as 1.1 eV were measured as 0.16 and 0.30 eV, and one calculated as −0.54 eV as 0.15 eV. HSE06, which hadn't been chosen beforehand, did better on the same five, with 0.37 eV in a value and 0.16 eV in a change. The barrier for electrons did worse than predicting no change, with a mean error of 1.2 eV on six junctions, whose values were derived from valence offsets and gaps, or from tunnelling fits that their authors call underestimates (Kim et al., 2017 and 2019; Cho et al., 2021). Alloys and the gaps are unchecked.", "properties": {"barrier for holes": {"bar": "missed, with too few cases, an error in a change of 0.43 eV, against a bar of 0.35 and 0.73 for predicting no change, and an error in a value of 0.58 eV, against a bar of 0.17", "least_change_taken_as_resolved": "0.75 eV"}}, "failed": {"barrier for electrons": "an error in a change of 0.83 eV, against a bar of 0.13 and 0.27 for predicting no change"}}, "warnings": "An alloy is one small ordered cell, the interfaces are undoped, and the atoms don't vibrate. Whether a layer could be grown, or would relax its strain, separate or take another structure, is untested. Each bulk layer keeps a centre of inversion, so a ferroelectric is calculated unpolarised. The superlattice's free planes can polarise. In five junctions with a titanate, barring their moves in the plane changed the r²SCAN line-up by up to 0.05 eV. Relaxed in the DFT code's r²SCAN, eleven alloys' lattice constants lay from 0.1% below to 0.8% above the interpolated ones, so an alloy's strains can be out by that much. Two B cations in equal amounts are in rock-salt order, whose gap may be far from a random alloy's. The layers share an AO plane at one interface and a BO₂ plane at the other, and the barriers are the mean of the two. Those planes leave no charge even where the cations' valences differ, so any electron gas is left out.", "definitions": "The barrier for electrons is the second layer's conduction edge less the first's, and that for holes is the first's valence edge less the second's. Of the four methods, the last is the result, and the only one that the check against measurements speaks of. The substrate only sets the lattice in the plane. Strain is positive under tension, against a lattice that in an alloy is interpolated linearly between calculated ones.", "barriers_from_the_first_layer_into_the_second_eV": {"r²SCAN": {"electrons": -0.269, "holes": -0.147}, "HSE06": {"electrons": -0.299, "holes": -0.143}, "dielectric-dependent hybrid": {"electrons": -0.37, "holes": -0.316}, "that hybrid with spin–orbit coupling": {"electrons": -0.298, "holes": -0.329}}, "calculated_alignment": "straddling (type I)", "layers": [{"material": "KTaO₃", "is_an_ordered_model_of_an_alloy": false, "strains_along_the_cell_vectors_in_the_plane_percent": [0.71, 0.71], "principal_strains_in_the_plane_percent": [0.71, 0.71], "strain_along_the_growth_percent": -0.25, "mean_bonds_A": {"Ta–O": 2.003}, "mean_B_O_B_angles_degrees": {"in the plane": 180.0, "across the plane": 180.0}, "electronic_permittivity_r2scan": 4.93, "share_of_exact_exchange": 0.203, "orbitals_of_the_edges_r2scan": {"valence": {"O 2p": 1.0}, "conduction": {"Ta 5d": 1.0}}, "gap_eV": {"r²SCAN": 2.575, "HSE06": 3.524, "dielectric-dependent hybrid": 3.859, "that hybrid with spin–orbit coupling": 3.717}, "structure_before_relaxing_A": {"symbols": ["O", "O", "O", "O", "O", "O", "O", "O", "O", "O", "O", "O", "Ta", "Ta", "Ta", "Ta", "K", "K", "K", "K"], "cell": [[5.683, 0.0, 0.0], [0.0, 5.683, 0.0], [0.0, 0.0, 7.946252]], "positions": [[1.278675, 1.562825, -0.198666], [4.120175, 1.278675, 0.198666], [1.562825, 4.404325, -0.198666], [4.404325, 4.120175, 0.198666], [0.284136, 0.0, 1.986563], [2.557364, 2.8415, 1.986563], [1.278675, 1.562825, 4.171792], [4.120175, 1.278675, 3.77446], [1.562825, 4.404325, 4.171792], [4.404325, 4.120175, 3.77446], [-0.284136, 0.0, 5.959689], [3.125636, 2.8415, 5.959689], [0.0, 0.0, 0.0], [2.8415, 2.8415, 0.0], [0.0, 0.0, 3.973126], [2.8415, 2.8415, 3.973126], [2.8415, 0.0, 1.986563], [0.0, 2.8415, 1.986563], [2.8415, 0.0, 5.959689], [0.0, 2.8415, 5.959689]]}, "structure_after_relaxing_A": {"symbols": ["O", "O", "O", "O", "O", "O", "O", "O", "O", "O", "O", "O", "Ta", "Ta", "Ta", "Ta", "K", "K", "K", "K"], "cell": [[5.683, 0.0, 0.0], [0.0, 5.683, 0.0], [0.0, 0.0, 7.960002]], "positions": [[1.420887, 1.420616, 7.960367], [4.262387, 1.420884, -0.000365], [1.420613, 4.262116, 7.960367], [4.262113, 4.262384, -0.000365], [-6.5e-05, 0.000105, 1.990001], [2.841565, 2.841605, 1.990001], [1.420887, 1.420616, 3.979636], [4.262387, 1.420884, 3.980366], [1.420613, 4.262116, 3.979636], [4.262113, 4.262384, 3.980366], [5.683065, -0.000105, 5.970002], [2.841435, 2.841395, 5.970002], [0.0, 0.0, 0.0], [2.8415, 2.8415, 0.0], [-0.0, 0.0, 3.980001], [2.8415, 2.8415, 3.980001], [2.841745, -0.000433, 1.990001], [-0.000245, 2.841067, 1.990001], [2.841255, 0.000433, 5.970002], [0.000245, 2.841933, 5.970002]]}}, {"material": "K₀.₅Ag₀.₅Ta₀.₅Nb₀.₅O₃", "is_an_ordered_model_of_an_alloy": true, "strains_along_the_cell_vectors_in_the_plane_percent": [1.46, 1.46], "principal_strains_in_the_plane_percent": [1.46, 1.46], "strain_along_the_growth_percent": -0.05, "mean_bonds_A": {"Ta–O": 1.998, "Nb–O": 2.001}, "mean_B_O_B_angles_degrees": {"in the plane": 179.9, "across the plane": 179.9}, "electronic_permittivity_r2scan": 5.78, "share_of_exact_exchange": 0.173, "orbitals_of_the_edges_r2scan": {"valence": {"O 2p": 0.846, "Ag 4d": 0.153}, "conduction": {"Ta 5d": 0.422, "Nb 4d": 0.57}}, "gap_eV": {"r²SCAN": 2.159, "HSE06": 3.082, "dielectric-dependent hybrid": 3.173, "that hybrid with spin–orbit coupling": 3.09}, "structure_before_relaxing_A": {"symbols": ["O", "O", "O", "O", "O", "O", "O", "O", "O", "O", "O", "O", "Ta", "Nb", "Nb", "Ta", "K", "Ag", "K", "Ag"], "cell": [[5.683, 0.0, 0.0], [0.0, 5.683, 0.0], [0.0, 0.0, 7.852226]], "positions": [[1.278675, 1.562825, -0.196306], [4.120175, 1.278675, 0.196306], [1.562825, 4.404325, -0.196306], [4.404325, 4.120175, 0.196306], [0.28415, 0.0, 1.963056], [2.55735, 2.8415, 1.963056], [1.278675, 1.562825, 4.122419], [4.120175, 1.278675, 3.729807], [1.562825, 4.404325, 4.122419], [4.404325, 4.120175, 3.729807], [-0.28415, 0.0, 5.889169], [3.12565, 2.8415, 5.889169], [0.0, 0.0, 0.0], [2.8415, 2.8415, 0.0], [0.0, 0.0, 3.926113], [2.8415, 2.8415, 3.926113], [2.8415, 0.0, 1.963056], [0.0, 2.8415, 1.963056], [2.8415, 0.0, 5.889169], [0.0, 2.8415, 5.889169]]}, "structure_after_relaxing_A": {"symbols": ["O", "O", "O", "O", "O", "O", "O", "O", "O", "O", "O", "O", "Ta", "Nb", "Nb", "Ta", "K", "Ag", "K", "Ag"], "cell": [[5.683, 0.0, 0.0], [0.0, 5.683, 0.0], [-6e-06, 1.8e-05, 7.916672]], "positions": [[1.417973, 1.419433, 7.915473], [4.264931, 1.419318, 0.000103], [1.418063, 4.2637, 7.916569], [4.265021, 4.263586, 0.001199], [0.000789, 0.000945, 1.980072], [2.84037, 2.840851, 1.978178], [1.422089, 1.423517, 3.959528], [4.260744, 1.423373, 3.95822], [1.42225, 4.259646, 3.958453], [4.260905, 4.259501, 3.957144], [5.682206, -0.000926, 5.936601], [2.842624, 2.842167, 5.938495], [0.0, 0.0, 0.0], [2.8415, 2.8415, 0.0], [-3e-06, 9e-06, 3.958336], [2.841497, 2.841509, 3.958336], [2.841499, 1.9e-05, 1.979186], [-0.000233, 2.841636, 1.978951], [2.841496, -1e-06, 5.937486], [0.000228, 2.841383, 5.937721]]}}], "superlattice": {"thicknesses_A": {"K₀.₅Ag₀.₅Ta₀.₅Nb₀.₅O₃": 21.8, "KTaO₃": 25.9}, "atoms_held": [1, 3, 6, 8, 11, 14, 17, 20, 23, 26, 29, 31, 34, 36, 39, 42, 45, 48, 51, 53, 56, 59, 63, 66, 70, 73, 76, 79, 82, 85, 89, 92, 95, 98, 102, 105, 108, 111, 115, 118], "structure_before_relaxing_A": {"symbols": ["O", "O", "O", "O", "O", "O", "O", "O", "O", "O", "O", "O", "O", "O", "O", "O", "O", "O", "O", "O", "O", "O", "O", "O", "O", "O", "O", "O", "O", "O", "O", "O", "O", "Ta", "Ta", "Ta", "Nb", "Nb", "Nb", "Nb", "Nb", "Ta", "Ta", "Ta", "K", "K", "K", "Ag", "Ag", "Ag", "K", "K", "Ag", "Ag", "Ag", "O", "O", "O", "O", "O", "O", "O", "O", "O", "O", "O", "O", "O", "O", "O", "O", "O", "O", "O", "O", "O", "O", "O", "O", "O", "O", "O", "O", "O", "O", "O", "O", "O", "O", "O", "O", "O", "O", "O", "Ta", "Ta", "Ta", "Ta", "Ta", "Ta", "Ta", "Ta", "Ta", "Ta", "Ta", "Ta", "Ta", "K", "K", "K", "K", "K", "K", "K", "K", "K", "K", "K", "K", "K"], "cell": [[5.683, 0.0, 0.0], [0.0, 5.683, 0.0], [-1.6e-05, 5e-05, 47.640854]], "positions": [[1.417962, 1.419464, 47.639655], [1.417973, 1.419433, 7.915473], [1.417967, 1.419451, 15.832145], [4.264925, 1.419336, 7.916775], [4.264919, 1.419354, 15.833447], [1.418052, 4.263731, 47.640751], [1.418063, 4.2637, 7.916569], [1.418057, 4.263718, 15.833241], [4.265015, 4.263604, 7.917871], [4.265009, 4.263622, 15.834543], [0.000789, 0.000945, 1.980072], [0.000783, 0.000963, 9.896744], [0.000777, 0.000981, 17.813416], [2.84037, 2.840851, 1.978178], [2.840364, 2.840869, 9.89485], [2.840358, 2.840887, 17.811522], [1.422089, 1.423517, 3.959528], [1.422083, 1.423535, 11.8762], [1.422077, 1.423553, 19.792872], [4.260744, 1.423373, 3.95822], [4.260738, 1.423391, 11.874892], [4.260732, 1.423409, 19.791564], [1.42225, 4.259646, 3.958453], [1.422244, 4.259664, 11.875125], [1.422238, 4.259682, 19.791797], [4.260905, 4.259501, 3.957144], [4.260899, 4.259519, 11.873816], [4.260893, 4.259537, 19.790488], [5.682206, 5.682074, 5.936601], [5.6822, 5.682092, 13.853273], [2.842624, 2.842167, 5.938495], [2.842618, 2.842185, 13.855167], [2.842612, 2.842203, 21.771839], [-0.0, -0.0, -0.0], [5.682994, 1.8e-05, 7.916672], [5.682988, 3.6e-05, 15.833344], [2.841494, 2.841518, 7.916672], [2.841488, 2.841536, 15.833344], [5.682997, 9e-06, 3.958336], [5.682991, 2.7e-05, 11.875008], [5.682985, 4.5e-05, 19.79168], [2.841497, 2.841509, 3.958336], [2.841491, 2.841527, 11.875008], [2.841485, 2.841545, 19.79168], [2.841499, 1.9e-05, 1.979186], [2.841493, 3.7e-05, 9.895858], [2.841487, 5.5e-05, 17.81253], [5.682767, 2.841636, 1.978951], [5.682761, 2.841654, 9.895623], [5.682755, 2.841672, 17.812295], [2.841496, 5.682999, 5.937486], [2.84149, 1.7e-05, 13.854158], [0.000228, 2.841383, 5.937721], [0.000222, 2.841401, 13.854393], [0.000216, 2.841419, 21.771065], [1.42087, 1.420666, 23.761213], [1.42087, 1.420666, 31.721215], [1.42087, 1.420666, 39.681217], [4.26237, 1.420933, 23.760483], [4.26237, 1.420934, 31.720485], [4.26237, 1.420933, 39.680487], [4.26237, 1.420934, 47.640489], [1.420596, 4.262166, 23.761213], [1.420596, 4.262166, 31.721215], [1.420596, 4.262165, 39.681217], [4.262096, 4.262434, 23.760483], [4.262096, 4.262433, 31.720485], [4.262096, 4.262434, 39.680487], [4.262096, 4.262434, 47.640489], [5.682918, 0.000155, 25.750849], [5.682918, 0.000155, 33.710851], [5.682918, 0.000155, 41.670853], [2.841548, 2.841654, 25.750849], [2.841548, 2.841654, 33.710851], [2.841548, 2.841654, 41.670853], [1.42087, 1.420666, 27.740484], [1.42087, 1.420666, 35.700486], [1.42087, 1.420666, 43.660488], [4.26237, 1.420933, 27.741214], [4.26237, 1.420934, 35.701216], [4.26237, 1.420933, 43.661218], [1.420596, 4.262166, 27.740484], [1.420596, 4.262166, 35.700486], [1.420596, 4.262165, 43.660488], [4.262096, 4.262433, 27.741214], [4.262096, 4.262433, 35.701216], [4.262096, 4.262434, 43.661218], [4.8e-05, 5.682944, 21.770848], [4.8e-05, 5.682944, 29.73085], [4.8e-05, 5.682944, 37.690852], [4.8e-05, 5.682945, 45.650854], [2.841418, 2.841444, 29.73085], [2.841418, 2.841444, 37.690852], [2.841418, 2.841444, 45.650854], [5.682984, 5e-05, 23.760848], [5.682984, 5e-05, 31.72085], [5.682984, 5e-05, 39.680852], [2.841484, 2.841549, 23.760848], [2.841484, 2.841549, 31.72085], [2.841484, 2.841549, 39.680852], [2.8415, 2.8415, -0.0], [5.682984, 5e-05, 27.740849], [5.682984, 5e-05, 35.700851], [5.682984, 5e-05, 43.660853], [2.841484, 2.841549, 27.740849], [2.841484, 2.841549, 35.700851], [2.841484, 2.841549, 43.660853], [2.841728, 5.682616, 25.750849], [2.841728, 5.682617, 33.710851], [2.841728, 5.682617, 41.670853], [5.682739, 2.841116, 25.750849], [5.682739, 2.841116, 33.710851], [5.682738, 2.841116, 41.670853], [2.841238, 0.000483, 21.770848], [2.841238, 0.000483, 29.73085], [2.841238, 0.000483, 37.690852], [2.841238, 0.000483, 45.650854], [0.000228, 2.841982, 29.73085], [0.000228, 2.841982, 37.690852], [0.000228, 2.841982, 45.650854]]}, "structure_after_relaxing_A": {"symbols": ["O", "O", "O", "O", "O", "O", "O", "O", "O", "O", "O", "O", "O", "O", "O", "O", "O", "O", "O", "O", "O", "O", "O", "O", "O", "O", "O", "O", "O", "O", "O", "O", "O", "Ta", "Ta", "Ta", "Nb", "Nb", "Nb", "Nb", "Nb", "Ta", "Ta", "Ta", "K", "K", "K", "Ag", "Ag", "Ag", "K", "K", "Ag", "Ag", "Ag", "O", "O", "O", "O", "O", "O", "O", "O", "O", "O", "O", "O", "O", "O", "O", "O", "O", "O", "O", "O", "O", "O", "O", "O", "O", "O", "O", "O", "O", "O", "O", "O", "O", "O", "O", "O", "O", "O", "O", "Ta", "Ta", "Ta", "Ta", "Ta", "Ta", "Ta", "Ta", "Ta", "Ta", "Ta", "Ta", "Ta", "K", "K", "K", "K", "K", "K", "K", "K", "K", "K", "K", "K", "K"], "cell": [[5.683, 0.0, 0.0], [0.0, 5.683, 0.0], [-1.6e-05, 5e-05, 47.640854]], "positions": [[1.420428, 1.420474, 47.643033], [1.417973, 1.419433, 7.915473], [1.418192, 1.419423, 15.832988], [4.264925, 1.419336, 7.916775], [4.264971, 1.419422, 15.833997], [1.420233, 4.262574, 47.643444], [1.418063, 4.2637, 7.916569], [1.418197, 4.26357, 15.833817], [4.265015, 4.263604, 7.917871], [4.264983, 4.263558, 15.834913], [-1.1e-05, 0.000512, 1.980257], [0.000783, 0.000963, 9.896744], [0.000649, 0.000651, 17.815259], [2.840681, 2.841171, 1.978841], [2.840364, 2.840869, 9.89485], [2.840928, 2.841107, 17.814382], [1.422066, 1.423134, 3.961431], [1.422083, 1.423535, 11.8762], [1.422164, 1.423279, 19.79268], [4.260848, 1.423288, 3.960751], [4.260738, 1.423391, 11.874892], [4.260957, 1.423145, 19.791951], [1.421929, 4.259704, 3.960764], [1.422244, 4.259664, 11.875125], [1.422261, 4.260015, 19.792078], [4.260769, 4.259761, 3.959934], [4.260899, 4.259519, 11.873816], [4.261097, 4.25993, 19.791525], [5.682368, 5.682261, 5.936865], [5.6822, 5.682092, 13.853273], [2.842314, 2.842044, 5.93812], [2.842618, 2.842185, 13.855167], [2.84209, 2.841825, 21.775794], [0.001641, 7.7e-05, 0.00249], [5.682994, 1.8e-05, 7.916672], [5.68305, -3e-05, 15.834501], [2.841494, 2.841518, 7.916672], [2.841605, 2.841514, 15.834888], [5.682819, -3.5e-05, 3.959468], [5.682991, 2.7e-05, 11.875008], [5.683141, 0.00011, 19.794307], [2.841409, 2.841502, 3.958502], [2.841491, 2.841527, 11.875008], [2.841573, 2.841552, 19.79572], [2.841776, 2.5e-05, 1.983105], [2.841493, 3.7e-05, 9.895858], [2.841578, 6.3e-05, 17.81436], [5.68329, 2.841479, 1.994833], [5.682761, 2.841654, 9.895623], [5.68293, 2.841645, 17.81043], [2.841471, 5.68297, 5.937969], [2.84149, 1.7e-05, 13.854158], [7.6e-05, 2.841467, 5.941374], [0.000222, 2.841401, 13.854393], [7.7e-05, 2.841494, 21.756613], [1.420967, 1.420616, 23.755018], [1.42087, 1.420666, 31.721215], [1.420817, 1.420887, 39.681777], [4.262547, 1.420729, 23.75518], [4.26237, 1.420934, 31.720485], [4.262368, 1.420923, 39.681691], [4.262198, 1.42075, 47.643326], [1.420823, 4.262521, 23.755165], [1.420596, 4.262166, 31.721215], [1.420821, 4.262374, 39.681769], [4.262411, 4.262692, 23.755416], [4.262096, 4.262433, 31.720485], [4.262262, 4.26243, 39.681683], [4.262064, 4.262599, 47.643511], [5.68314, 0.000214, 25.746779], [5.682918, 0.000155, 33.710851], [5.683086, 8.8e-05, 41.671432], [2.841698, 2.841579, 25.746046], [2.841548, 2.841654, 33.710851], [2.841762, 2.841554, 41.67162], [1.420864, 1.420866, 27.736382], [1.42087, 1.420666, 35.700486], [1.420877, 1.420866, 43.663254], [4.262418, 1.420943, 27.736515], [4.26237, 1.420934, 35.701216], [4.262423, 1.420924, 43.663322], [1.420793, 4.262254, 27.736361], [1.420596, 4.262166, 35.700486], [1.420858, 4.262236, 43.66321], [4.262359, 4.262322, 27.736476], [4.262096, 4.262433, 35.701216], [4.262355, 4.262249, 43.663277], [-2.2e-05, 5.682909, 21.774763], [0.000289, 5.683059, 29.729224], [4.8e-05, 5.682944, 37.690852], [-3.8e-05, 5.683004, 45.651442], [2.841292, 2.841567, 29.729113], [2.841418, 2.841444, 37.690852], [2.8414, 2.841619, 45.652525], [5.683133, 0.000111, 23.754725], [5.682984, 5e-05, 31.72085], [5.683046, 0.000142, 39.681639], [2.8417, 2.841639, 23.753616], [2.841484, 2.841549, 31.72085], [2.841608, 2.841635, 39.681752], [2.843158, 2.841535, 0.00389], [5.683116, 0.0001, 27.737731], [5.682984, 5e-05, 35.700851], [5.683096, 4.5e-05, 43.662429], [2.841582, 2.841589, 27.737437], [2.841484, 2.841549, 35.700851], [2.841618, 2.841557, 43.662684], [2.841621, 5.683117, 25.748522], [2.841728, 5.682617, 33.710851], [2.84162, 5.683057, 41.671661], [5.683132, 2.841602, 25.739898], [5.682739, 2.841116, 33.710851], [5.68312, 2.841576, 41.672137], [2.84168, 0.000123, 21.772139], [2.841538, 8.5e-05, 29.729418], [2.841238, 0.000483, 37.690852], [2.841949, 6.1e-05, 45.650516], [4.7e-05, 2.841576, 29.728931], [0.000228, 2.841982, 37.690852], [0.000439, 2.841586, 45.658848]]}}, "run_times": ["r²SCAN relaxation of a strained layer in the DFT code, 4 runs (20 atoms): 31 to 75 s each on 16 vCPUs (AMD EPYC, Intel Xeon).", "r²SCAN bands and permittivity of a strained layer in the DFT code, 2 runs (20 atoms): 42 to 170 s each on 16 vCPUs (AMD EPYC, Intel Xeon).", "r²SCAN, HSE06, dielectric-dependent hybrid and spin–orbit levels of a strained layer in the DFT code, 2 runs (20 atoms): 84 to 205 s each on 16 vCPUs (AMD EPYC).", "r²SCAN relaxation of the superlattice (120 atoms): 145 s on 16 vCPUs (AMD EPYC)."]}